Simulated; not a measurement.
{"formula": "CsTlHgCl4", "space_group": "P2_1/m", "property": "orbital make-up of the electronic states", "method": {"name": "r²SCAN+rVV10, with Löwdin's projections of the states", "program": "our DFT code", "known_error": "In our tests on 61 crystals, our DFT code and VASP agreed within 0.05 eV on a centre and 1 point on a share nine times in ten, but another choice of orbitals often changes a share by 10 to 60% of itself, and typically moves a centre by 0.1 eV, or by 0.3 for an early metal's d and 0.7 for a metal's p."}, "notes": ["Our DFT code projects the states on free atoms' orbitals, made orthogonal by Löwdin's method, and our own script averages over energy, so counts and shares are approximate.", "A shell's centre is the mean energy of the middle 80% of its filled states, over all its element's atoms, and its marks are the means around their 10% and 90% points. Its count includes its share of the bonds, so a formally empty shell has one too.", "Energies are from the valence-band top, and states are counted down to −17 eV. A shell may have gaps between its marks, so its centre is a mean and needn't be a level. Weight in a distant band can pull a mark far out, and the centre too.", "The shares of the highest filled and the lowest empty state are means over any states that are degenerate with them. Those within 0.3 eV can differ, since a flatter band nearby can outweigh that state.", "The empty d shell of Cs isn't projected on, so the other atoms' shares take in part of that weight.", "These states are calculated without spin–orbit coupling, which would split Cs 5p, Hg 5d and Tl 6p.", "The remaining notes are on the crystal's structure and ground state.", "Without spin–orbit coupling, the gap in r²SCAN+rVV10 of a halide of Tl or Pb is typically about 10% too narrow."], "caution": "Some of these results are doubtful; see the notes after them.", "structure": {"cell": {"a": 6.262, "b": 7.294, "c": 10.547, "beta": 115.77}, "sites": [["Cs", "2e", 0.1872, 0.25, 0.4198], ["Tl", "2e", 0.35, 0.25, 0.9926], ["Hg", "2e", 0.724, 0.25, 0.8027], ["Cl", "2e", 0.8364, 0.25, 0.6105], ["Cl", "2e", 0.9023, 0.25, 0.0625], ["Cl", "4f", 0.5757, 0.0145, 0.2558]], "relaxed_in": "r²SCAN+rVV10", "starting_structure": "a calculated one from the Alexandria database"}, "values": {"filled_shells": {"Cs 5p": {"electrons_per_atom": 6.0, "centre_eV": -6.52, "lower_mark_eV": -6.6, "upper_mark_eV": -6.1}, "Tl 6s": {"electrons_per_atom": 1.9, "centre_eV": -2.91, "lower_mark_eV": -4.6, "upper_mark_eV": -0.2}, "Tl 6p": {"electrons_per_atom": 0.8, "centre_eV": null, "lower_mark_eV": null, "upper_mark_eV": -1.0}, "Hg 5d": {"electrons_per_atom": 9.9, "centre_eV": -5.59, "lower_mark_eV": -6.0, "upper_mark_eV": -3.6}, "Cl 3p": {"electrons_per_atom": 5.6, "centre_eV": -1.53, "lower_mark_eV": -3.9, "upper_mark_eV": -0.5}}, "shares_within_0.3_eV_of_the_valence_band_top_percent": {"Cl 3p": 74, "Tl 6s": 21, "Hg 5d": 2, "Tl 6p": 1, "the rest": 1}, "shares_within_0.3_eV_of_the_conduction_band_bottom_percent": {"Cl 3p": 33, "Tl 6p": 9, "Tl 6s": 1, "Hg 5d": 1, "the rest": 56}, "shares_of_the_highest_filled_state_percent": {"Cl 3p": 67, "Tl 6s": 30, "Tl 6p": 2, "Hg 5d": 1, "the rest": 1}, "shares_of_the_lowest_empty_state_percent": {"Cl 3p": 30, "Tl 6s": 2, "Tl 6p": 2, "Hg 5d": 1, "the rest": 65}}, "ground_state": {"method": "r²SCAN+rVV10", "program": "our DFT code", "energy_above_hull_meV_per_atom": 36, "magnetic_order": "none"}, "notes_on_the_results": {"notes": ["Part of Tl 6p lies far down, among the s bands, which pull its lower mark down to −14.2 eV, and can pull its centre too, which comes out at −4.45 eV, so neither is given as a value.", "The highest energy at which Cs 5p holds most of the states is −6.37 eV, and the next band begins 0.35 eV above that.", "The rest of the states lies in shells that aren't named, such as most elements' outer s, or in no orbital, as between the atoms. At the conduction-band bottom it is so large that the named shells are a poor description. Most metals' empty p shells aren't projected on, so their neighbours' counts and shares take in part of that weight.", "The remaining notes are on the crystal's structure and ground state.", "The crystal's relaxation moved far from the starting structure."]}, "run_times": {"this_property": ["Our DFT code, r²SCAN+rVV10 single point with density of states (14 atoms, 48 k-points, 432-point k-mesh for the density of states): 60 s on 16 vCPUs (Intel Xeon)."]}}